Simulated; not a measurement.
{"formula": "FeP4", "space_group": "C2/c", "property": "orbital make-up of the electronic states", "method": {"name": "r²SCAN, with Löwdin's projections of the states", "program": "our DFT code", "known_error": "In our tests on 61 crystals, our DFT code and VASP agreed within 0.05 eV on a centre and 1 point on a share nine times in ten, but another choice of orbitals often changes a share by 10 to 60% of itself, and typically moves a centre by 0.1 eV, or by 0.3 for an early metal's d and 0.7 for a metal's p."}, "notes": ["Our DFT code projects the states on free atoms' orbitals, made orthogonal by Löwdin's method, and our own script averages over energy, so counts and shares are approximate.", "A shell's centre is the mean energy of the middle 80% of its filled states, over all its element's atoms, and its marks are the means around their 10% and 90% points. Its count includes its share of the bonds, so a formally empty shell has one too.", "Energies are from the valence-band top, and states are counted down to −12 eV, or −17 for P 3p. A shell may have gaps between its marks, so its centre is a mean and needn't be a level. Weight in a distant band can pull a mark far out, and the centre too.", "The shares of the highest filled and the lowest empty state are means over any states that are degenerate with them. Those within 0.3 eV can differ, since a flatter band nearby can outweigh that state.", "The rest of the states lies in shells that aren't named, such as most elements' outer s, or in no orbital, as between the atoms. Most metals' empty p shells aren't projected on, so their neighbours' counts and shares take in part of that weight.", "The remaining notes are on the crystal's structure and ground state.", "A crystal with this formula and space group has been made, but this one began from another, predicted structure, and needn't have the same arrangement of atoms.", "r²SCAN puts the magnetic metals Cr, Fe and Co too low in energy beside many of their compounds, so one that has been made can seem unstable, most of all where that element is among its competing phases."], "structure": {"cell": {"a": 5.044, "b": 10.387, "c": 6.044, "beta": 113.4}, "sites": [["Fe", "4e", 0, 0.0869, 0.25], ["P", "8f", 0.2325, 0.2648, 0.8143], ["P", "8f", 0.2438, 0.4316, 0.3368]], "relaxed_in": "r²SCAN", "starting_structure": "a calculated one from the Alexandria database"}, "values": {"filled_shells": {"Fe 3d": {"electrons_per_atom": 7.1, "centre_eV": -1.79, "lower_mark_eV": -4.4, "upper_mark_eV": -0.6}, "P 3p": {"electrons_per_atom": 3.4, "centre_eV": -4.77, "lower_mark_eV": -10.6, "upper_mark_eV": -1.7}}, "shares_within_0.3_eV_of_the_valence_band_top_percent": {"Fe 3d": 47, "P 3p": 44, "the rest": 9}, "shares_within_0.3_eV_of_the_conduction_band_bottom_percent": {"Fe 3d": 55, "P 3p": 19, "the rest": 25}, "shares_of_the_highest_filled_state_percent": {"P 3p": 46, "Fe 3d": 43, "the rest": 11}, "shares_of_the_lowest_empty_state_percent": {"Fe 3d": 66, "P 3p": 7, "the rest": 26}}, "ground_state": {"method": "r²SCAN", "program": "our DFT code", "energy_above_hull_meV_per_atom": 14, "magnetic_order": "none"}, "notes_on_the_results": {"notes": ["The remaining notes are on the crystal's structure and ground state.", "The crystal lies 14 meV per atom above another structure of this formula, a measured one (COD 1539808) in space group C2/c too but with its atoms arranged differently.", "At its size, the gap in r²SCAN is typically 20 to 40% too narrow, by our tests, and can be under half the real one."]}, "run_times": {"this_property": ["Our DFT code, r²SCAN single point with density of states (10 atoms, 180 k-points, 1,690-point k-mesh for the density of states): 25 s on 16 vCPUs (Intel Xeon)."]}}